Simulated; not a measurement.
{"material": "amorphous SiO₂/largely crystalline HfO₂ with an oxide layer of 50% B and 50% Sc, at 10.9×10¹⁴ cations/cm²", "family": "thinner and thicker dipole layers between amorphous silica and largely crystalline hafnia", "design": {"dopant": "Sc", "codopant": "B", "share": 50, "cations": 12}, "added_cations_1e14_per_cm2": {"B": 5.44, "Sc": 5.44}, "method": "Learned potentials made this structure. NEP89 quenched the two films, and PET-MAD relaxed them, and then, with every mass set to 25 u, melted the middle of the stack at 5000 K, held it at 3200 K for 4.5 ps, cooled it to 1400 K in 9 ps and then to 100 K, and relaxed it. r²SCAN at 500 eV (PAW, Γ point, dipole correction) then relaxed it for up to 12 steps, towards 0.12 eV/Å. Atoms tagged 0 stayed where the potentials put them, and those tagged 2 moved as one body. The undoped stacks' and crystalline oxides' values were calculated beforehand in the DFT code, with the same PAW files. A threshold shift is the vacuum step of a blank, which is the same stack with a layer of HfO₂, less this stack's. The blank's layer has as many cations as this one. What HSE06 adds to the blank is taken from a blank with eight. No cell was tested for whether bonds still join the silica to the hafnia.", "check_against_measurements": "At this dose the method failed its check. With La, Al and Y, mean shifts from the blank were 0.37 V off, where predicting no shift gives 0.29, though the three came out in the measured order. From the stack with no layer, which wasn't the check's zero, they were 0.20 V off. The measured values were interpolated or scaled from other doses, and the other elements and quantities are unchecked at this one. No measured shift was compared for B. Measured with Sc alone, in other stacks: −0.05 V for a whole film of its oxide, with fixed charge taken out (Adachi et al., ECS Transactions 11(4), 157, 2007).", "limits": "There is no silicon channel, gate metal or fixed charge, and the layer was put at the interface by hand. The potentials have no explicit long-range electrostatics. PET-MAD's energies favour large dipoles more than r²SCAN's do, so it probably exaggerates differences between layers. The slab's free faces can set its gap. The melt's height is fixed by an assumed volume for each oxide, which the added thickness mostly repeats.", "note": "This is one small glass. Its step scatters from glass to glass by 0.6 to 1.2 V, depending on the layer, so only the mean of many is a prediction. A state's shares are as the DFT code divides it among the atoms, and another division would give other shares.", "zero_of_the_shifts": "The blank only adds HfO₂ to HfO₂, which should shift nothing, yet its vacuum step lies 0.41 ± 0.05 V from that of the stack with no layer, for an unknown cause. So the zero of these shifts is unsure by about that much, and those from the blank were mostly more negative than the measured ones. This layer's mean shift is negative from the blank and positive from the stack with no layer, so the calculation doesn't show which way it moves a threshold.", "threshold_shift_of_all_cells_V": {"mean": -0.246, "standard_error": 0.081, "cells": 127, "mean_from_the_stack_with_no_layer": 0.161}, "r2SCAN": {"vacuum_step_hafnia_less_silica_eV": -0.793, "slab_gap_eV": 4.093, "highest_filled_state_shares": {"Si": 0.0, "O": 0.95, "Hf": 0.05, "B": 0.0, "Sc": 0.0}, "lowest_empty_state_shares": {"Si": 0.01, "O": 0.33, "Hf": 0.16, "B": 0.03, "Sc": 0.48}, "threshold_shift_V": -0.932, "largest_force_left_eV_per_angstrom": 0.12, "dopants": {"B": {"effective_coordination_number": 2.82, "oxygen_bond_angstrom": 1.354, "share_of_its_oxygens_on_Si": 0.18, "share_of_its_oxygens_on_Hf": 0.65}, "Sc": {"effective_coordination_number": 4.95, "oxygen_bond_angstrom": 2.067, "share_of_its_oxygens_on_Si": 0.21, "share_of_its_oxygens_on_Hf": 0.67}}, "Si_O_Si_bridges": 43, "oxygens_on_one_Si": 10, "O_O_bonds": 0}, "structure_from_the_learned_potentials": {"cell_angstrom": [10.5, 10.5, 30.0], "elements": "Si Si O O O O Si Si O Si Si Si O O Si O O O O O Si Si Si O Si Si O O Si Si O Si O O O O O Si Si O O O O O O O O O O O Si O Si O O O Si O O O Si O O O O O O O O Si Si O O O O O O O O Hf Hf O Hf Hf O O Hf O O Hf Hf O O O Hf O O O O O O O Hf O O Hf Hf Hf Hf O O Hf Hf O O O Hf Hf O O O O O O Hf O O Hf Hf O O O O Hf O O Hf O O O Hf O Hf O B B O O O B B Sc O Sc Sc Sc B O O O Sc B O O O O O O O O O O Sc O", "tags": "010100010111011111010101011000001110111100011011101101011010000110011010122222112222222112211212121211111112222112212221112122121212211111221111111111111111111111111111111111", "positions_angstrom": [[0.085, 1.847, 6.378], [0.965, 7.964, 9.382], [5.733, 1.923, 9.04], [9.43, 4.185, 12.877], [9.48, 2.924, 5.746], [9.494, 8.159, 6.318], [8.336, 3.964, 6.373], [10.314, 3.865, 11.53], [6.788, 7.422, 6.088], [3.504, 3.919, 11.24], [6.973, 1.727, 10.036], [1.632, 1.972, 12.774], [6.843, 3.628, 5.799], [3.048, 5.373, 10.677], [4.901, 8.077, 11.408], [0.709, 5.203, 11.531], [5.33, 6.597, 11.937], [8.218, 10.288, 12.793], [8.656, 5.58, 6.269], [6.284, 8.774, 11.836], [0.212, 9.227, 6.669], [9.877, 5.105, 14.135], [4.4, 2.756, 8.645], [7.019, 4.906, 12.888], [8.275, 7.118, 6.75], [8.637, 7.402, 9.867], [1.442, 7.763, 10.997], [4.267, 8.167, 5.306], [3.259, 9.254, 6.056], [3.869, 7.798, 8.425], [1.657, 8.867, 5.945], [5.261, 3.991, 6.06], [6.41, 2.638, 13.754], [7.842, 6.442, 10.898], [1.253, 3.006, 16.542], [4.216, 2.88, 5.435], [0.398, 2.367, 11.804], [2.966, 9.718, 13.318], [6.928, 6.41, 12.28], [3.476, 3.03, 9.907], [1.594, 2.156, 5.828], [10.28, 0.24, 6.182], [2.362, 7.375, 8.853], [4.694, 8.039, 9.798], [1.198, 2.128, 14.344], [8.092, 7.309, 8.37], [8.41, 1.508, 9.343], [4.962, 3.887, 11.842], [7.187, 2.888, 11.145], [3.715, 9.208, 7.627], [6.399, 3.525, 12.396], [8.55, 8.918, 10.483], [5.203, 6.975, 5.985], [10.421, 6.637, 14.067], [8.313, 3.641, 7.954], [6.676, 0.36, 10.767], [7.519, 9.702, 11.468], [0.012, 2.103, 7.979], [10.177, 7.003, 9.532], [4.516, 6.73, 7.425], [3.172, 1.799, 6.106], [5.078, 5.465, 5.36], [3.427, 1.845, 7.716], [2.657, 6.355, 12.904], [9.712, 3.736, 10.055], [3.462, 0.288, 5.549], [4.916, 3.97, 7.672], [3.701, 8.847, 12.145], [2.687, 3.154, 12.419], [9.313, 2.744, 8.847], [1.932, 6.269, 11.472], [0.502, 9.185, 8.287], [0.505, 2.811, 20.141], [4.322, 4.304, 22.881], [1.845, 2.548, 24.639], [4.654, 6.053, 24.693], [9.904, 2.546, 24.693], [1.845, 6.051, 24.639], [6.388, 2.057, 16.395], [1.867, 6.618, 14.626], [3.211, 9.55, 23.166], [7.094, 9.552, 24.637], [5.799, 7.799, 24.267], [0.548, 4.296, 24.268], [4.322, 0.801, 22.882], [1.794, 7.801, 22.68], [0.547, 7.797, 24.267], [1.617, 7.648, 16.377], [4.098, 10.376, 14.257], [0.55, 0.796, 24.268], [8.462, 9.549, 23.166], [2.959, 2.518, 21.077], [5.774, 5.083, 19.516], [9.574, 0.798, 22.881], [4.273, 4.256, 16.635], [7.044, 7.797, 22.68], [3.101, 0.54, 18.97], [1.845, 9.548, 24.639], [0.397, 9.933, 20.483], [7.096, 6.052, 24.64], [5.963, 2.613, 20.339], [2.901, 9.572, 21.08], [7.46, 4.187, 20.429], [8.387, 7.833, 18.867], [7.607, 0.639, 18.682], [1.151, 8.148, 20.617], [1.296, 4.635, 20.72], [3.21, 6.053, 23.166], [5.797, 0.799, 24.268], [4.653, 9.549, 24.692], [7.092, 2.548, 24.638], [10.32, 3.27, 18.22], [7.103, 0.876, 20.564], [9.905, 6.047, 24.69], [1.794, 4.3, 22.683], [0.781, 4.448, 14.72], [8.461, 2.546, 23.167], [8.461, 6.048, 23.165], [4.651, 2.553, 24.694], [8.223, 9.601, 21.093], [1.071, 4.877, 18.55], [0.405, 6.292, 21.024], [9.572, 4.295, 22.882], [8.363, 2.467, 21.097], [3.211, 2.552, 23.166], [7.044, 0.799, 22.681], [8.707, 4.135, 18.91], [5.796, 4.301, 24.269], [7.987, 0.935, 16.848], [7.041, 4.301, 22.683], [5.419, 7.449, 19.491], [1.794, 0.802, 22.681], [9.572, 7.798, 22.878], [7.258, 7.959, 20.482], [0.283, 7.576, 18.723], [3.128, 5.352, 20.695], [4.111, 9.339, 19.468], [3.654, 3.203, 18.237], [4.323, 7.801, 22.879], [9.904, 9.547, 24.692], [1.632, 0.981, 20.422], [7.957, 6.094, 21.043], [2.078, 6.511, 17.905], [7.294, 0.099, 14.991], [5.591, 8.628, 16.787], [9.528, 7.676, 18.146], [2.841, 5.484, 16.007], [9.492, 7.642, 16.765], [6.428, 7.923, 16.192], [8.183, 9.979, 14.127], [1.095, 3.167, 15.216], [5.347, 1.274, 14.829], [1.904, 8.742, 14.124], [7.34, 3.643, 15.48], [4.273, 3.644, 20.085], [2.77, 1.62, 17.209], [0.5, 0.386, 17.316], [3.874, 2.466, 15.696], [4.141, 5.979, 18.081], [1.564, 0.016, 16.549], [0.326, 9.035, 15.668], [5.105, 6.189, 19.051], [8.702, 5.16, 15.224], [2.678, 7.866, 19.254], [9.086, 9.104, 14.644], [0.676, 1.287, 18.33], [8.994, 2.62, 16.629], [4.778, 9.39, 17.389], [2.128, 0.454, 12.592], [7.575, 7.267, 13.451], [9.799, 10.361, 16.953], [6.022, 4.858, 16.088], [8.155, 7.249, 15.28], [5.775, 9.769, 20.407]]}, "structure_after_r2SCAN": {"cell_angstrom": [10.5, 10.5, 30.0], "elements": "Si Si O O O O Si Si O Si Si Si O O Si O O O O O Si Si Si O Si Si O O Si Si O Si O O O O O Si Si O O O O O O O O O O O Si O Si O O O Si O O O Si O O O O O O O O Si Si O O O O O O O O Hf Hf O Hf Hf O O Hf O O Hf Hf O O O Hf O O O O O O O Hf O O Hf Hf Hf Hf O O Hf Hf O O O Hf Hf O O O O O O Hf O O Hf Hf O O O O Hf O O Hf O O O Hf O Hf O B B O O O B B Sc O Sc Sc Sc B O O O Sc B O O O O O O O O O O Sc O", "tags": "010100010111011111010101011000001110111100011011101101011010000110011010122222112222222112211212121211111112222112212221112122121212211111221111111111111111111111111111111111", "positions_angstrom": [[0.085, 1.847, 6.378], [0.968, 7.965, 9.376], [5.733, 1.923, 9.04], [9.535, 4.205, 12.923], [9.48, 2.924, 5.746], [9.494, 8.159, 6.318], [8.336, 3.964, 6.373], [10.379, 3.869, 11.55], [6.788, 7.422, 6.088], [3.576, 3.979, 11.228], [6.978, 1.679, 10.029], [1.766, 2.05, 12.83], [6.843, 3.628, 5.799], [3.106, 5.441, 10.7], [4.94, 8.064, 11.413], [0.752, 5.22, 11.489], [5.364, 6.589, 11.969], [8.18, 10.32, 12.805], [8.656, 5.58, 6.269], [6.355, 8.711, 11.816], [0.212, 9.227, 6.669], [9.964, 5.16, 14.164], [4.4, 2.756, 8.645], [7.105, 4.901, 12.859], [8.275, 7.118, 6.75], [8.665, 7.396, 9.863], [1.44, 7.8, 10.989], [4.267, 8.167, 5.306], [3.259, 9.254, 6.056], [3.869, 7.798, 8.425], [1.657, 8.867, 5.945], [5.261, 3.991, 6.06], [6.424, 2.688, 13.789], [7.879, 6.445, 10.908], [1.38, 3.108, 16.604], [4.216, 2.88, 5.435], [0.521, 2.4, 11.853], [3.092, 9.769, 13.355], [6.974, 6.426, 12.298], [3.477, 3.08, 9.899], [1.594, 2.156, 5.828], [10.28, 0.24, 6.182], [2.362, 7.375, 8.853], [4.693, 8.021, 9.806], [1.339, 2.228, 14.4], [8.092, 7.309, 8.37], [8.404, 1.499, 9.306], [5.068, 3.911, 11.739], [7.24, 2.763, 11.208], [3.715, 9.208, 7.627], [6.457, 3.52, 12.396], [8.628, 8.903, 10.509], [5.203, 6.975, 5.985], [10.483, 6.699, 14.08], [8.313, 3.641, 7.954], [6.691, 0.271, 10.684], [7.562, 9.683, 11.465], [0.012, 2.103, 7.979], [10.196, 6.978, 9.501], [4.516, 6.73, 7.425], [3.172, 1.799, 6.106], [5.078, 5.465, 5.36], [3.427, 1.845, 7.716], [2.658, 6.417, 12.917], [9.729, 3.683, 10.095], [3.462, 0.288, 5.549], [4.916, 3.97, 7.672], [3.772, 8.882, 12.157], [2.802, 3.243, 12.458], [9.313, 2.744, 8.847], [1.955, 6.311, 11.48], [0.502, 9.185, 8.287], [0.645, 2.947, 20.218], [4.441, 4.491, 22.985], [1.964, 2.736, 24.743], [4.773, 6.241, 24.797], [10.023, 2.734, 24.798], [1.965, 6.238, 24.744], [6.521, 2.14, 16.451], [1.932, 6.684, 14.669], [3.33, 9.738, 23.27], [7.213, 9.74, 24.742], [5.918, 7.987, 24.372], [0.667, 4.483, 24.372], [4.441, 0.989, 22.986], [1.913, 7.989, 22.784], [0.666, 7.984, 24.371], [1.654, 7.708, 16.411], [4.252, 10.398, 14.278], [0.669, 0.984, 24.373], [8.581, 9.737, 23.27], [3.077, 2.698, 21.167], [5.898, 5.234, 19.574], [9.693, 0.985, 22.985], [4.37, 4.371, 16.688], [7.164, 7.984, 22.784], [3.252, 0.689, 19.066], [1.964, 9.736, 24.743], [0.555, 10.08, 20.601], [7.215, 6.24, 24.744], [6.106, 2.778, 20.437], [3.067, 9.715, 21.169], [7.591, 4.374, 20.516], [8.524, 8.037, 18.96], [7.888, 0.904, 18.804], [1.318, 8.302, 20.698], [1.449, 4.781, 20.804], [3.33, 6.24, 23.27], [5.916, 0.987, 24.372], [4.772, 9.737, 24.797], [7.211, 2.736, 24.742], [10.444, 3.406, 18.315], [7.273, 1.062, 20.668], [10.024, 6.235, 24.795], [1.913, 4.487, 22.787], [0.868, 4.536, 14.784], [8.58, 2.734, 23.271], [8.581, 6.235, 23.27], [4.77, 2.741, 24.798], [8.354, 9.776, 21.196], [1.2, 5.015, 18.615], [0.572, 6.45, 21.096], [9.691, 4.483, 22.986], [8.5, 2.667, 21.203], [3.331, 2.74, 23.27], [7.163, 0.986, 22.786], [8.852, 4.297, 19.009], [5.916, 4.488, 24.373], [8.139, 1.08, 16.936], [7.161, 4.489, 22.787], [5.542, 7.598, 19.571], [1.913, 0.99, 22.785], [9.692, 7.986, 22.983], [7.39, 8.146, 20.57], [0.412, 7.737, 18.783], [3.267, 5.508, 20.747], [4.259, 9.487, 19.547], [3.774, 3.341, 18.316], [4.442, 7.989, 22.983], [10.023, 9.735, 24.797], [1.775, 1.139, 20.517], [8.072, 6.276, 21.134], [2.191, 6.653, 17.973], [7.451, 0.182, 15.064], [5.785, 8.741, 16.872], [9.652, 7.85, 18.217], [2.956, 5.589, 16.034], [9.573, 7.818, 16.833], [6.579, 7.992, 16.27], [8.275, 10.049, 14.152], [1.212, 3.261, 15.28], [5.468, 1.311, 14.918], [2.029, 8.815, 14.178], [7.432, 3.72, 15.502], [4.416, 3.789, 20.159], [2.901, 1.74, 17.312], [0.654, 0.507, 17.372], [4.013, 2.535, 15.797], [4.273, 6.135, 18.125], [1.736, 0.089, 16.656], [0.449, 9.163, 15.713], [5.227, 6.342, 19.11], [8.788, 5.244, 15.25], [2.812, 8.033, 19.293], [9.232, 9.186, 14.607], [0.802, 1.397, 18.398], [9.109, 2.769, 16.693], [4.996, 9.544, 17.459], [2.272, 0.533, 12.656], [7.601, 7.263, 13.499], [9.953, 10.538, 16.927], [6.115, 4.925, 16.105], [8.307, 7.34, 15.295], [5.94, 9.958, 20.434]]}, "run_times": ["melt and quench of 2 cells with the learned potential PET-MAD, 64 runs (174 atoms): 3,039 to 5,379 s each on 4 vCPUs (AMD EPYC).", "r²SCAN relaxation, 127 runs (174 atoms): 98 to 826 s each on 16 vCPUs (AMD EPYC, Intel Xeon).", "HSE06 single point, 4 runs (174 atoms): 584 to 919 s each on 16 vCPUs (AMD EPYC, Intel Xeon)."]}